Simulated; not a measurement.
{"formula": "MgZn3O4", "space_group": "Pmn2_1", "property": "self-trapping of a carrier as a small polaron", "of": {"carrier": "electron"}, "method": {"name": "r²SCAN supercell at one k-point, searched from several distortions in PBEsol, with the carrier's self-interaction avoided by taking its energy from an orbital of the distorted, neutral cell and its forces from a run with a twentieth of it", "program": "VASP 6.6.1, with our DFT code for the permittivities", "known_error": "In 34 cases in oxides and halides, of which only three were free holes, it agreed with measurement on whether a carrier traps itself."}, "notes": ["A starting distortion around a single atom was calculated for Zn, and for no other element.", "Only a few of the crystal's bonds and sites were distorted, so a trap elsewhere isn't ruled out.", "The remaining notes are on the crystal's structure and ground state.", "The gap of an oxide of Zn, Cd, In or tetravalent Sn in r²SCAN is often half the real one."], "structure": {"cell": {"a": 6.486, "b": 5.617, "c": 5.187}, "sites": [["Mg", "2a", 0, 0.1659, 0], ["Zn", "2a", 0, 0.8307, 0.4997], ["Zn", "4b", 0.2499, 0.3342, 0.5], ["O", "2a", 0, 0.1657, 0.6195], ["O", "2a", 0, 0.8339, 0.1175], ["O", "4b", 0.2487, 0.3326, 0.1178]], "relaxed_in": "r²SCAN", "starting_structure": "a calculated one from the Alexandria database"}, "values": {"trapping_energy_eV": 0.0}, "ground_state": {"method": "r²SCAN", "program": "our DFT code", "energy_above_hull_meV_per_atom": 24, "magnetic_order": "none"}, "notes_on_the_results": {"notes": ["The supercell has 64 atoms, and its images lie 10.0 Å apart. In that cell, at one mean-value k-point, away from Γ, VASP relaxed three starting distortions with PBEsol, in which none bound the electron, and then the likeliest of them with r²SCAN. In r²SCAN, at that k-point, the undistorted cell's lowest empty orbital is 56% on O and 40% on Zn, counting only what lies within spheres about the atoms, which would miss much of it if it is s-like.", "No self-trapped electron was found. From the likeliest starting structure it spread too far to count as localised in both functionals, even when the forces that it exerts on the atoms were artificially increased. So the trapping energy is given as 0. A large polaron, wider than the cell, isn't ruled out."]}, "run_times": {"this_property": ["Our DFT code, r²SCAN single point (16 atoms, 48 k-points): 11 s on 4 vCPUs (AMD EPYC).", "Our DFT code, r²SCAN DFPT Γ-point phonons, permittivity and Born charges with their ground state (16 atoms, 96 k-points, further k-points of its own for the field's response): 77 s on 16 vCPUs (AMD EPYC)."]}}